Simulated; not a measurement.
{"formula": "Ba3Pt2Sb4", "space_group": "C2/m", "property": "electric field gradients and quadrupole couplings", "method": {"name": "r²SCAN+rVV10", "program": "dft", "known_error": "These runs use's own PAW data, which differ from the ground state's."}, "notes": ["The gradients are for atoms at rest. Vzz is the tensor's principal value of largest size. A coupling is the size of eQVzz/h, for the isotope's tabulated quadrupole moment Q (Stone, IAEA, INDC(NDS)-0833, 2021). A site's number counts its element's sites in the structure's order.", "Spin–orbit coupling is left out, which can move the gradients at and beside Pt and Sb. In our tests it moved some heavy elements' by next to nothing, and Bi's in Bi₂Se₃ by over half.", "We haven't compared a gradient at Pt with measurement, so the known error doesn't cover it."], "caution": "Some of these results are doubtful; see the notes after them.", "values": {"sites": {"Ba1": {"Vzz_1e21_V_per_m2": 4.74, "asymmetry": 0.48, "isotope": "137Ba", "quadrupole_coupling_size_MHz": 27.0, "highest_NQR_line_MHz": 14.0}, "Ba2": {"Vzz_1e21_V_per_m2": -4.67, "asymmetry": 0.26, "isotope": "137Ba", "quadrupole_coupling_size_MHz": 26.7, "highest_NQR_line_MHz": 13.5}, "Pt": {"Vzz_1e21_V_per_m2": 21.8, "asymmetry": 0.81, "Vzz_axis": "at 77° to its shortest bond (to Sb)"}, "Sb1": {"Vzz_1e21_V_per_m2": 30.7, "asymmetry": 0.62, "isotope": "121Sb", "quadrupole_coupling_size_MHz": 403, "highest_NQR_line_MHz": 114}, "Sb2": {"Vzz_1e21_V_per_m2": -35.2, "asymmetry": 0.84, "isotope": "121Sb", "quadrupole_coupling_size_MHz": 463, "highest_NQR_line_MHz": 126}}}, "structure": {"cell": {"a": 12.621, "b": 4.75, "c": 9.401, "beta": 97.23}, "sites": [["Ba", "2a", 0, 0, 0], ["Ba", "4i", 0.3357, 0, 0.3398], ["Pt", "4i", 0.3835, 0, 0.7019], ["Sb", "4i", 0.0524, 0, 0.3684], ["Sb", "4i", 0.2945, 0, 0.9361]], "relaxed_in": "r²SCAN+rVV10", "starting_structure": "a calculated one from the Alexandria database"}, "ground_state": {"method": "r²SCAN+rVV10", "program": "dft", "energy_above_hull_meV_per_atom": 23, "magnetic_order": "none"}, "notes_on_the_results": {"notes": ["By Löwdin's projections in the DFT code, Pt's d orbitals hold 9.18 electrons, and dxy + dx²−y² − (dxz + dyz)/2 − dz² is −0.18, with z along the axis of Vzz. These counts move charge from anions to cations, so they compare only between sites with like neighbours, and to about 0.03 electron. A positive imbalance makes Vzz more positive, but uneven p orbitals, which aren't counted, often outweigh it.", "The gradient at Pt is what is left of large parts that cancel.", "At Ba1, Ba2, Sb1 and Sb2, a coarser mesh of k-points may change the gradient by up to a quarter, or by 0.04 × 10²¹ V/m² where it is small.", "Where the asymmetry is near 1, Vzz's sign and axis say little.", "The remaining notes are on the crystal's structure and ground state.", "Started from a learned potential's guess instead, DFT relaxes the crystal into another form, with space group C2/m and 31.20 Å³ per atom, which is 4 meV per atom lower."]}, "run_times": {"this_property": ["r²SCAN+rVV10 single point with electric field gradients (9 atoms, 1,600 k-points): 2.5 min on 16 vCPUs (Intel Xeon).", "r²SCAN+rVV10 single point with electric field gradients on a coarser k-mesh as a check (9 atoms, 750 k-points): 3.8 min on 4 vCPUs (Intel Xeon).", "r²SCAN+rVV10 single point (9 atoms, 384 k-points): 23 s on 16 vCPUs (AMD EPYC).", "Together these used 61 vCPU-minutes."]}}